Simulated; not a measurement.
{"formula": "NaCaB5O6(OH)6·5H2O", "space_group": "P-1", "property": "relaxed structure and ground state", "method": {"name": "r²SCAN0", "program": "dft", "in_general": "The crystal is relaxed with density functional theory in a plane-wave PAW code, using r²SCAN0, a hybrid of r²SCAN with a quarter of exact exchange, with spin. DFT starts from a learned potential's guess (PET-MAD or PET-OMat) where that lies near the starting structure, and from the starting structure too where the guess goes far. A few collinear magnetic orders are tried wherever a moment survives, and the relaxation keeps the starting symmetry unless such an order lowers it. All this is at 0 K, for perfectly ordered crystals, without zero-point energy, spin–orbit coupling, a Hubbard U or long-range dispersion forces. Here r²SCAN relaxes each crystal first and searches its magnetic orders. r²SCAN0 then relaxes it again on a coarser k-mesh, and its energy is corrected to the usual mesh by the change that r²SCAN shows between the two. In HSE06, where we tested it, that leaves an error of about 2 meV per atom in an insulator, and up to 20 in a metal. Where both functionals give a crystal no moments and a gap of over 0.15 eV, and r²SCAN shows that the coarser mesh displaces its structure, that is corrected in the same way."}, "values": {"volume_Å3_per_atom": 8.31, "density_g_per_cm3": 2.02, "formation_energy_eV_per_atom": -1.766, "band_gap_eV": 8.15, "least_direct_gap_eV": 8.18, "magnetic_order": "none"}, "structure": {"cell": {"a": 6.594, "b": 8.726, "c": 12.724, "alpha": 105.21, "beta": 90.41, "gamma": 108.97}, "sites": [["Na", "2i", 0.2454, 0.4744, 0.0011], ["Ca", "2i", 0.3038, 0.1414, 0.526], ["H", "2i", 0.0299, 0.7876, 0.5516], ["H", "2i", 0.0907, 0.5788, 0.8414], ["H", "2i", 0.0703, 0.0819, 0.7093], ["H", "2i", 0.0983, 0.1009, 0.9187], ["H", "2i", 0.1253, 0.1459, 0.1116], ["H", "2i", 0.1163, 0.3957, 0.3233], ["H", "2i", 0.1354, 0.8206, 0.8155], ["H", "2i", 0.189, 0.4319, 0.6314], ["H", "2i", 0.2985, 0.0736, 0.7295], ["H", "2i", 0.3348, 0.1894, 0.9717], ["H", "2i", 0.2863, 0.5799, 0.4768], ["H", "2i", 0.3228, 0.8022, 0.09], ["H", "2i", 0.3276, 0.7949, 0.9644], ["H", "2i", 0.4334, 0.5329, 0.6422], ["H", "2i", 0.3974, 0.3628, 0.8036], ["H", "2i", 0.4938, 0.4448, 0.1784], ["B", "2i", 0.1009, 0.6524, 0.228], ["B", "2i", 0.2177, 0.765, 0.4262], ["B", "2i", 0.2131, 0.1892, 0.2754], ["B", "2i", 0.3317, 0.9501, 0.2993], ["B", "2i", 0.428, 0.8236, 0.7699], ["O", "2i", 0.0025, 0.48, 0.8622], ["O", "2i", 0.0619, 0.113, 0.1742], ["O", "2i", 0.0732, 0.8408, 0.4936], ["O", "2i", 0.0903, 0.6287, 0.3294], ["O", "2i", 0.1526, 0.3169, 0.3531], ["O", "2i", 0.1881, 0.1896, 0.98], ["O", "2i", 0.2087, 0.8013, 0.2096], ["O", "2i", 0.2111, 0.0646, 0.3313], ["O", "2i", 0.2228, 0.1445, 0.7117], ["O", "2i", 0.2417, 0.7615, 0.8158], ["O", "2i", 0.3237, 0.4289, 0.6031], ["O", "2i", 0.3335, 0.7001, 0.4911], ["O", "2i", 0.3785, 0.8984, 0.3933], ["O", "2i", 0.3896, 0.7695, 0.0235], ["O", "2i", 0.432, 0.263, 0.2416], ["O", "2i", 0.4664, 0.9684, 0.742], ["O", "2i", 0.4827, 0.4662, 0.8569]], "relaxed_in": "r²SCAN0", "starting_structure": "a measured one from the Crystallography Open Database", "before_relaxation": {"space_group": "P-1", "cell": {"a": 6.678, "b": 8.816, "c": 12.87, "alpha": 104.98, "beta": 90.36, "gamma": 109.05}, "sites": [["Na", "2i", 0.2438, 0.4774, 0.0015], ["Ca", "2i", 0.3042, 0.1422, 0.5256], ["H", "2i", 0.025, 0.807, 0.545], ["H", "2i", 0.078, 0.555, 0.842], ["H", "2i", 0.088, 0.092, 0.718], ["H", "2i", 0.113, 0.12, 0.931], ["H", "2i", 0.122, 0.134, 0.127], ["H", "2i", 0.128, 0.379, 0.331], ["H", "2i", 0.147, 0.811, 0.813], ["H", "2i", 0.229, 0.439, 0.627], ["H", "2i", 0.285, 0.086, 0.73], ["H", "2i", 0.294, 0.192, 0.973], ["H", "2i", 0.302, 0.603, 0.478], ["H", "2i", 0.336, 0.798, 0.078], ["H", "2i", 0.338, 0.809, 0.979], ["H", "2i", 0.418, 0.513, 0.634], ["H", "2i", 0.421, 0.392, 0.816], ["H", "2i", 0.487, 0.445, 0.165], ["B", "2i", 0.1005, 0.6536, 0.23], ["B", "2i", 0.2166, 0.7656, 0.4263], ["B", "2i", 0.2179, 0.1891, 0.276], ["B", "2i", 0.3315, 0.9494, 0.2998], ["B", "2i", 0.4276, 0.8263, 0.7697], ["O", "2i", 0.0025, 0.4776, 0.8597], ["O", "2i", 0.0631, 0.1132, 0.1772], ["O", "2i", 0.0735, 0.842, 0.4932], ["O", "2i", 0.0888, 0.6299, 0.3308], ["O", "2i", 0.1639, 0.3183, 0.3531], ["O", "2i", 0.185, 0.1925, 0.9794], ["O", "2i", 0.2071, 0.8015, 0.211], ["O", "2i", 0.216, 0.065, 0.3323], ["O", "2i", 0.224, 0.1462, 0.7106], ["O", "2i", 0.2405, 0.7617, 0.813], ["O", "2i", 0.3302, 0.4293, 0.6021], ["O", "2i", 0.3317, 0.7008, 0.4915], ["O", "2i", 0.3792, 0.8976, 0.3934], ["O", "2i", 0.3893, 0.7748, 0.0235], ["O", "2i", 0.4333, 0.2591, 0.2398], ["O", "2i", 0.4664, 0.9711, 0.7424], ["O", "2i", 0.487, 0.4707, 0.8586]]}}, "measured": ["Measured at an unlisted temperature: a = 6.678 Å, b = 8.816 Å, c = 12.870 Å, α = 104.98°, β = 90.36° and γ = 109.05° (Ghose et al., American Mineralogist 63, 160, 1978; COD 9000600). The relaxed volume is 3.5% smaller. In the measured cell, the relaxed fractional coordinates put every atom but H within 0.08 Å of its measured place, and every H within 0.29 Å. A measured place of H is often rough, above all where it was found with X-rays, which hardly see H and put it too near the atom that it is bonded to."], "notes_on_the_results": {"notes": ["Relaxed NaCaB₅O₆(OH)₆·5H₂O: space group P-1, 80 atoms in the primitive cell, 8.31 Å³ per atom, 2.02 g/cm³", "Neighbours: Na has 6 O at 2.33 to 2.44 Å [NaO₆ octahedron, angles 83 to 105°]. Ca has 8 O at 2.39 to 2.55 Å [1 more O at 3.30 Å]. H1, H3, H4, H5, H8, H13, H14, H15 and H16 have 1 O at 0.96 to 0.97 Å, and face 1 O at 1.83 to 1.93 Å (O–H···O 154 to 176°). H2, H7, H9, H10 and H12 have 1 O at 0.97 to 1.00 Å, and face 1 O at 1.58 to 1.73 Å (O–H···O 162 to 175°). H6 has 1 O at 0.96 Å, and faces 1 O at 2.08 Å (O–H···O 154°). H11 has 1 O at 0.96 Å, and faces 1 O at 2.30 Å (O–H···O 149°). B1 and B5 have 3 O at 1.35 to 1.38 Å. B2, B3 and B4 have 4 O at 1.44 to 1.49 Å. O1 has 1 H at 0.97 Å, 1 B at 1.38 Å and 2 Na at 2.40 and 2.44 Å. O2, O5 and O10 have 1 H at 0.96 to 1.00 Å and 1 B at 1.37 to 1.48 Å. O3 has 1 H at 0.97 Å, 1 B at 1.48 Å and 2 Ca at 2.49 and 2.55 Å. O4, O7, O15 and O16 have 2 B at 1.35 to 1.49 Å (120 to 123° apart). O6 and O14 have 2 H at 0.96 to 0.98 Å (106 to 110° apart) and 1 Na at 2.33 to 2.37 Å. O8 has 2 B at 1.44 and 1.45 Å (123° apart) and 1 Ca at 2.41 Å. O9 and O11 have 2 H at 0.96 to 0.98 Å (106 to 107° apart) and 1 Ca at 2.40 to 2.42 Å. O12 has 1 H at 0.96 Å, 1 B at 1.45 Å and 1 Ca at 2.39 Å. O13 has 2 B at 1.45 Å (121° apart) and 2 Ca at 2.49 and 2.53 Å. O17 has 2 H at 0.97 Å (106° apart) and 2 Na at 2.37 and 2.42 Å (Na–O–Na 85°). The shortest Na–Na distance is 3.24 Å and Ca–Ca 3.91 Å.", "The strongest bonds, judged by their lengths, form layers, and the shortest contact between those is H–O at 1.70 Å. Between atoms other than H it is O–O at 2.67 Å.", "DFT ends in this structure both from the starting structure and from a learned potential's guess. Those two relaxations were in r²SCAN, from whose result r²SCAN0 went on.", "Formation energy: −1.766 eV per atom, from bcc Na (space group Im-3m), fcc Ca (space group Fm-3m), H₂ molecules, α-rhombohedral B (space group R-3m) and O₂ molecules.", "Magnetism: no moments.", "r²SCAN had relaxed the crystal to 8.38 Å³ per atom.", "Band gap (r²SCAN0): 8.15 eV, indirect, from the zone-boundary point k = (0, 0.5, −0.5) to Γ. The least direct gap is 8.18 eV, at Γ. On this structure r²SCAN's gap is 5.86 eV, and its least direct gap is 5.90 eV. Here k is in the reciprocal axes of the conventional cell."]}, "run_times": {"this_calculation": ["The learned potential PET-MAD, first guess at the structure, which DFT may not use (80 atoms): 41 s on 4 vCPUs (AMD EPYC).", "r²SCAN single point, 4 runs (80 atoms): from 5 s (6 k-points) to 36 s (64 k-points) on 16 vCPUs, summing to 79 s.", "r²SCAN relaxation, 3 runs (80 atoms): from 22 s (18 k-points, 8 steps) to 29 s (12 k-points, 9 steps) on 16 vCPUs, summing to 76 s.", "r²SCAN0 relaxation (80 atoms, 6 k-points, 8 steps): 2.9 min on 16 vCPUs (Intel Xeon).", "r²SCAN single point with band energies, 2 runs (80 atoms, 18 k-points): 25 s (bands at 37 k-points) and 32 s (bands at 93 k-points) on 16 vCPUs.", "r²SCAN0 single point with band energies (80 atoms, 8 k-points, bands at 1 k-point): 47 s on 32 vCPUs (AMD EPYC).", "Together these used 2.2 vCPU-hours."]}}